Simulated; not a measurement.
{"formula": "LaY2Al", "space_group": "P4/mmm", "property": "magnetic ground state among collinear orders", "method": {"name": "r²SCAN", "program": "dft", "known_error": "On metals with no moment on V to Ni or in an f shell in our tests, it told rightly whether a magnet has a net moment or is an antiferromagnet in 4 of 7, gave moments to 7 of 18 that have no magnetic order, and made weak magnets' moments several times too large. Its competing phases and elements may have used any of our builds. Put on one zero, their energies agreed within 0.13 meV per atom in nine of ten, but about one magnetic run in fifty ended in another state."}, "notes": ["The moments are spins alone, and a site's is that within a sphere whose radius is about 0.4 of its atom's shortest bond.", "r²SCAN can give a metal moments that are too large, or that the real one lacks, and can choose the wrong order."], "caution": "Some of these results are doubtful; see the notes after them.", "structure": {"cell": {"a": 3.647, "c": 8.841}, "sites": [["La", "1a", 0, 0, 0], ["Y", "2h", 0.5, 0.5, 0.2943], ["Al", "1b", 0, 0, 0.5]], "relaxed_in": "r²SCAN", "starting_structure": "a calculated one from the Alexandria database"}, "values": {"magnetic_order": "antiferromagnetic", "kind_of_order_is_decided_in_this_method": true, "net_moment_μB_per_formula_unit": 0.0, "site_moments_μB": {"Y": [0.27, -0.27]}, "list_of_orders": [{"order": "the ground state's order (spins opposed in none of the Y–Y pairs at 3.64 Å and all at 5.20 Å)", "energy_meV_per_magnetic_atom": -38}, {"order": "spins opposed in 1/5 of the Y–Y pairs at 3.64 Å and all at 5.20 Å", "energy_meV_per_magnetic_atom": -37}, {"order": "no moments", "energy_meV_per_magnetic_atom": 0}]}, "ground_state": {"method": "r²SCAN", "program": "dft", "energy_above_hull_meV_per_atom": 35}, "notes_on_the_results": {"notes": ["By their coarse meshes of k-points, the list's energies can be several meV off.", "Spins are parallel out to 5.15 Å, and opposed in all of the Y–Y pairs at 5.20 Å and in none at 6.31 Å. The spins form (001) layers 3.6 to 5.2 Å apart, two up and two down.", "This is the lowest state found from 21 collinear starts. The list's distances and energies, per Y, are from rougher runs with fewer k-points, on one structure close to the final one. With the two compared states relaxed and with the full k-points, this state lies 21 meV per Y below the state without moments."]}}